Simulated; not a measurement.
{"material": "amorphous Zn₄₁Sn₃₂Ga₂₇ oxide", "nominal_atomic_percent": {"Ga": 11.0, "O": 59.27, "Sn": 13.03, "Zn": 16.7}, "how_its_cells_were_made": "The learned potential PET-MAD-S 1.6 cooled 6 melts of about 100 atoms (starting temperature 3200 to 3700 K) at 70 to 80 K/ps, with its pressure corrected to DFT's, to 45% of their starting temperature, and then to 300 K in a few ps. VASP, in r²SCAN+rVV10 without spin, then relaxed each glass's atoms and volume at 0 K. Springs kept the hot anions from pairing. So fast a quench leaves more disorder than a real glass has, and the composition may really crystallise or unmix.", "cell": "Number 5 of 6. One cell's values scatter about the glass's.", "atoms_in_the_cell": {"Ga": 10, "O": 57, "Sn": 13, "Zn": 16}, "structure": {"method": "A learned potential's quench, last relaxed in r²SCAN+rVV10 by our DFT code.", "cubic_cell_side_angstrom": 10.602, "positions_angstrom": {"Ga": [[6.15, 2.27, 7.53], [9.64, 10.54, 4.23], [2.72, 10.19, 9.4], [5.82, 9.91, 8.43], [2.14, 3.55, 7.17], [2.93, 4.82, 10.09], [6.4, 8.71, 4.91], [0.09, 5.14, 0.97], [7.62, 5.38, 5.27], [5.38, 5.42, 7.53]], "O": [[2.54, 1.77, 6.06], [7.06, 8.61, 3.13], [3.73, 3.51, 0.43], [2.14, 0.64, 0.21], [7.14, 5.66, 3.32], [4.03, 0.06, 8.2], [10.08, 6.46, 2.15], [5.56, 8.81, 9.88], [1.06, 3.61, 1.53], [10.19, 0.91, 5.84], [1.76, 2.19, 8.43], [6.14, 2.81, 3.44], [1.06, 7.13, 7.48], [3.21, 4.35, 5.88], [4.89, 7.5, 1.33], [7.36, 7.32, 5.64], [2.09, 4.99, 8.48], [1.67, 6.99, 4.65], [8.36, 3.72, 4.74], [2.28, 8.63, 2.23], [6.42, 1.04, 8.86], [7.52, 7.51, 0.73], [10.2, 4.6, 9.88], [7.84, 2.05, 6.74], [9.5, 7.25, 9.04], [9.09, 3.97, 1.82], [5.51, 9.55, 6.38], [2.15, 9.62, 6.31], [2.62, 8.36, 9.6], [8.76, 1.37, 3.36], [10.35, 8.85, 4.14], [4.7, 7.83, 4.28], [5.42, 3.71, 8.33], [6.58, 2.37, 0.87], [3.99, 5.26, 3.42], [3.55, 2.6, 3.14], [9.31, 1.17, 8.81], [7.85, 10.17, 0.59], [3.48, 0.13, 4.23], [4.21, 6.76, 6.85], [0.65, 2.98, 4.12], [6.26, 5.01, 0.63], [6.72, 6.46, 8.39], [0.14, 8.83, 0.47], [7.59, 9.36, 8.08], [0.94, 10.3, 8.68], [7.81, 10.43, 5.19], [0.7, 0.61, 3.02], [5.35, 1.78, 5.87], [9.01, 5.78, 6.73], [9.69, 8.95, 6.81], [5.97, 4.79, 5.86], [1.99, 5.86, 0.73], [4.32, 5.95, 9.41], [0.36, 3.98, 6.89], [9.89, 1.48, 0.69], [4.91, 10.41, 1.96]], "Sn": [[8.24, 7.53, 7.47], [7.17, 3.98, 2.07], [10.26, 2.45, 2.4], [0.75, 8.31, 5.85], [0.5, 1.47, 9.76], [3.92, 0.13, 6.17], [6.3, 9.21, 1.28], [5.96, 6.76, 10.26], [8.72, 0.19, 7.17], [7.33, 1.89, 4.78], [3.46, 6.25, 5.09], [10.53, 5.48, 8.16], [2.13, 1.62, 4.07]], "Zn": [[5.42, 6.52, 2.9], [3.83, 9.2, 3.13], [0.54, 8.41, 9.2], [4.65, 3.55, 4.73], [8.95, 8.65, 0.06], [8.32, 7.11, 2.54], [1.16, 10.08, 1.46], [1.15, 0.69, 7.01], [2.94, 7.01, 8.24], [4.97, 1.71, 2.05], [7.93, 1.27, 10.35], [0.78, 7.62, 2.82], [5.48, 3.43, 10.23], [2.85, 4.18, 2.13], [9.97, 3.17, 5.58], [2.95, 7.58, 0.76]]}}, "density": {"method": "The volume that VASP's r²SCAN+rVV10 gave after the learned potential's quench.", "known_error": "It was 4% from the measured density (root mean square) in 45 oxide glasses and dense films.", "g_per_cm3": 5.85}, "thermal_conductivity": {"method": "Calculated by the harmonic theory of Allen and Feldman, in r²SCAN+rVV10 without spin, by our plane-wave PAW DFT code. That relaxed the cell's atoms again at its volume, to 0.003 eV/Å, and found its force constants by perturbation theory, at 500 eV and Γ. They were interpolated to 4×4×4 wavevectors, with the long-ranged forces of the Born charges. A mode's diffusivity sums its couplings to the others by the heat flux, and we gave that sum's delta function a Gaussian's standard deviation of 1.1 meV, which is four spacings of the lower half of the modes. The modes have Bose–Einstein statistics, and the structure is frozen at every temperature. Anharmonicity, the long free paths of sound waves, any electrons' heat and a film's interfaces are left out.", "known_error": "It usually reads low, and it failed its check on films. For about 55 bulk oxide glasses at room temperature, it gave a median 0.8 of the measured value, and 0.65 to 1.1 for eight in ten. About a quarter of those were measured as diffusivities, which we multiplied by our own heat capacities. For 19 oxide and nitride films the median was 0.8 too, but that range was 0.5 to 1.6, and it predicted the changes between one laboratory's films no better than assuming none. In–Zn and In–Ga–Zn oxides read 0.45 to 0.75, and no oxide of Hf or Zr could be checked. Other temperatures are nearly unchecked, and the cold values can be much lower still, as Si₃N₄'s was at 100 K.", "at_300_k_w_per_m_k": 0.764, "along_x_y_and_z_at_300_k_w_per_m_k": [0.79, 0.716, 0.785], "by_temperature_w_per_m_k": {"100 K": 0.425, "150 K": 0.562, "200 K": 0.655, "250 K": 0.719, "300 K": 0.764, "400 K": 0.819, "500 K": 0.849, "600 K": 0.867}}, "dielectric_response": {"method": "Perturbation theory in r²SCAN+rVV10 by our DFT code, on a shifted 2×2×2 mesh, with the ions' part from the harmonic modes at Γ. One soft mode can dominate that part in a cell.", "known_error": "These weren't themselves checked against measurements. In 356 oxide cells both constants were a median 2% above those of a method in VASP, whose static constant erred by about 25% against measured oxides. That one was 1.6 to 1.8 times too high for five of nine films with much La or Zr, and only 0.4 to 0.6 of the four highest measured constants, those of Nb₂O₅, SrTa₂O₆, LaLuO₃ and a bismuth borate.", "electronic_dielectric_constant": 4.01, "static_dielectric_constant": 13.5, "mean_born_charges_e": {"Ga": 3.01, "O": -2.02, "Sn": 3.9, "Zn": 2.16}}, "run_times": ["r²SCAN+rVV10 relaxation, perturbation theory with a field and Allen–Feldman sums in our DFT code (96 atoms): 520 s on 16 vCPUs (AMD EPYC)."]}